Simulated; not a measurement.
{"film": "amorphous Zr₂Al₂O₇", "guest": "Ni", "charge": "0", "method": "Plane-wave PAW DFT in our DFT code, at Γ, in fixed periodic cells with one added atom of the guest. Many starts were proposed by a learned potential, and r²SCAN found every structure here, with a cutoff of 330 eV, coarse grids and a held total spin. Energies are single points at those structures, with a free spin and the program's search for lower electronic states, in r²SCAN, r²SCAN+rVV10 and PBEsol at 570 eV, and in HSE06 and DD-PBE0 at 510 eV. (The cutoffs are smooth, and the program's warnings quote their upper ends, 10% higher.) Another method may prefer another site, spin or path than r²SCAN's. DD-PBE0 is PBE0 with 1/ε∞ of exact exchange, here 0.26. A full shell with a wide gap was tested for a magnetic state only in r²SCAN. There is no spin–orbit coupling, and no thermal or zero-point term. A cell's highest filled and lowest empty Kohn–Sham levels are given where they lie at the guest, shifted for its images, which can put them outside the gap.", "cells": "The film is modelled by 6 periodic cells, with no surface, which were chosen from 8 for a low energy and a wide gap. First the learned potential PET-MAD-S 1.6 quenched them from the melt at a median rate of about 60 K/ps, with springs to keep hot anions from pairing. r²SCAN, in an earlier build of our DFT code, then aged each by keeping whichever of over 100 local disturbances lowered it, and r²SCAN+rVV10 relaxed it to zero stress. This record uses 2 of them.", "check_against_measurements": "This film and charge haven't been checked. In the method's main check, which it missed, singly charged ions' barriers in SiO₂ and As₂Se₃ were about a quarter too low. Six looser comparisons were from 56% too low to 31% too high, and four disputed or doubtful measurements were missed by factors of 2 to 9.", "known_errors": "Cells' barriers scatter by a median 21% of their mean. A missed chain leaves a barrier too high, and a missed site too low. Searched twice as hard from another seed, 11 barriers under 2.8 eV moved by a mean of 7% (37% at worst). Higher ones are usually too high: 11 moved by a mean of 12% (39% at worst), mostly downwards. The RPA, at r²SCAN's structures, differed from 113 full shells' barriers by a mean of 4%, and VASP's r²SCAN from 14 barriers by 1%. In cells four times as large, 9 barriers at charge +1 moved by a mean of 1.4%, and 3 other saddles weren't found again. Real films have rarer and deeper traps, and other defects, than a few small cells do.", "film_alone": {"atoms_in_a_cell": {"Al": 20, "O": 70, "Zr": 20}, "density_g_per_cm3": 4.74, "r²SCAN_permittivity_at_Γ_as_a_median_of_three_cells": {"static": 15.85, "optical": 3.91}, "gap_at_Γ_eV": {"r²SCAN": 4.27, "r²SCAN+rVV10": 4.26, "PBEsol": 3.74, "HSE06": 5.4, "DD-PBE0": 6.26}}, "definitions": "A cell's barrier is the highest top on the lowest chain of hops found that takes the guest from its lowest site to a site at least 10 Å away, and counts from the lowest site. The search, in r²SCAN, pulled the guest from the low sites in many directions, ran elastic bands between some of them, converged the saddles that mattered, and relaxed to both sides of each. The other methods were run only at the first site and r²SCAN's one or two highest tops, so they can miss their own highest. It's that atom's own barrier, with no field and no other defect. The charge is the whole cell's, and the barrier has no correction for its images. The film's strain energy is that of its atoms as they stand, with the guest taken away, over the untouched film. Its lasting change compares the last site with the first, each emptied and relaxed. Two of the film's atoms count as bonded up to 0.33 Å over their covalent radii's sum, unless both are Si, Ge, B or P and they share two or more N, O or C neighbours. A bond is listed as broken or made only if their distance also changes by over 0.5 Å, and a metal's contacts with metals, Si or Ge aren't listed.", "this_charge's_mean_energy_over_the_stablest_at_mid-gap_eV": {"r²SCAN": 1.39, "HSE06": 2.17}, "mean_barrier_eV": {"r²SCAN": 1.86, "r²SCAN+rVV10": 1.87, "PBEsol": 1.66, "HSE06": 1.84, "DD-PBE0": 1.86}, "methods_spread_percent_of_r²SCAN's": 11, "methods_agree_on_the_cells'_order": true, "rates": {"about": "log₁₀ of the rate a second of such a move, from each method's mean barrier, with an assumed prefactor of 10¹³ a second, no field, and the film and the charge unchanged. An error of 0.2 eV is 1.5 powers of ten at 400 °C.", "100 °C": {"r²SCAN": -12.1, "r²SCAN+rVV10": -12.3, "PBEsol": -9.4, "HSE06": -11.9, "DD-PBE0": -12.1, "r²SCAN's_slowest_and_fastest_cells": [-14.8, -9.4]}, "400 °C": {"r²SCAN": -0.9, "r²SCAN+rVV10": -1.0, "PBEsol": 0.6, "HSE06": -0.8, "DD-PBE0": -0.9, "r²SCAN's_slowest_and_fastest_cells": [-2.4, 0.6]}}, "by_cell": {"cell 1": {"search": "216 pulls and 20 bands met 75 sites and 20 converged saddles, in 5,225 force calls, of which the last 3,827 gained little or nothing.", "barrier_eV": {"r²SCAN": 1.66, "r²SCAN+rVV10": 1.66, "PBEsol": 1.49, "HSE06": 1.72, "DD-PBE0": 1.73}, "r²SCAN": {"lowest_site": {"film's_bonds_changed": {"broken": {"Al–O": 1}, "made": {"Al–O": 1}}, "neighbours_Å": "O 1.87, O 1.88, O 2.25, Zr 2.47", "guest's_Bader_charge_e": 0.2, "cell's_moment_μB": 0, "highest_filled_level": {"over_the_film's_valence_edge_eV": 2.05, "share_on_the_guest": 0.77}, "film's_strain_energy_eV": 0.72, "atoms_within_3.6_Å_of_the_guest_xyz": "O 1.69 0.77 0.19; O -1.78 -0.62 0.01; O 0.77 -0.35 -2.09; Zr -1.08 -0.94 2.01; Al 1.04 2.50 0.17; Zr 2.47 -0.90 -0.90; Al -2.18 -0.83 -1.80; O -1.52 0.69 -2.47; Al 0.21 1.18 -2.77; O 0.76 -1.12 2.77; O 0.95 2.45 -1.66; Zr 2.17 0.37 2.23; O -0.68 3.04 0.60; O -1.00 -2.31 -1.94; O -2.19 0.81 2.16; O 1.11 2.21 2.05; O 3.00 -1.29 1.09; Al 0.39 -1.81 -3.04; O 1.24 -3.28 0.72"}, "highest_top": {"distance_from_the_lowest_site_Å": 2.3, "film's_bonds_changed_since_then": {"broken": {"Al–O": 1}, "made": {"Al–O": 1}}, "neighbours_Å": "O 2.00, O 2.08, O 2.09, Zr 2.35, O 2.37, Zr 2.48", "guest's_Bader_charge_e": 0.32, "cell's_moment_μB": 0, "highest_filled_level": {"over_the_film's_valence_edge_eV": 2.63, "share_on_the_guest": 0.8}, "film's_strain_energy_eV": 0.48, "atoms_within_3.6_Å_of_the_guest_xyz": "O -1.08 1.68 0.11; O -0.75 -0.65 1.83; O -0.38 0.03 -2.06; Zr 1.05 -1.77 -1.12; O 2.00 -1.06 0.69; Zr -0.35 1.36 2.05; Al -1.39 1.52 -1.64; O -0.09 -2.77 0.50; O -2.46 -1.50 -0.83; O 1.51 1.82 -2.12; Al -1.85 -2.63 0.38; O 2.52 -0.39 -2.00; Zr 1.00 -2.17 2.22; O 1.49 1.19 2.70; Al 1.15 0.41 -3.11; Zr 3.14 1.32 -0.86; O -0.34 -2.74 -2.21"}, "hops": [{"top_eV": 1.3, "neighbours_at_the_top_Å": "O 2.02, O 2.11, O 2.21, O 2.40, Zr 2.44, Zr 2.50", "next_site_eV": 0.81, "neighbours_there_Å": "O 1.89, O 1.98, Zr 2.47, Zr 2.53, Zr 2.70", "guest_moves_Å": 1.7, "film's_largest_move_Å": 0.6, "lesser_sites_passed": 1}, {"top_eV": 1.66, "neighbours_at_the_top_Å": "O 2.00, O 2.08, O 2.09, Zr 2.35, O 2.37, Zr 2.48", "next_site_eV": 0.03, "neighbours_there_Å": "O 1.84, O 1.88, O 2.25, O 2.40, Zr 2.49, Zr 2.72", "guest_moves_Å": 3.5, "film's_largest_move_Å": 0.3, "lesser_sites_passed": 1}, {"top_eV": 1.11, "neighbours_at_the_top_Å": "O 1.81, O 1.82, O 2.46, Zr 2.50, Zr 2.50", "next_site_eV": 0.4, "neighbours_there_Å": "O 1.83, O 1.95, O 2.18, O 2.43", "guest_moves_Å": 2.4, "film's_largest_move_Å": 0.3}, {"top_eV": 1.35, "neighbours_at_the_top_Å": "O 1.85, O 2.17, O 2.21, O 2.38, Zr 2.69, Zr 2.75", "next_site_eV": 0.22, "neighbours_there_Å": "O 1.79, O 1.88, O 2.09, Zr 2.60", "guest_moves_Å": 3.4, "film's_largest_move_Å": 0.6, "lesser_sites_passed": 3}, {"top_eV": 1.32, "neighbours_at_the_top_Å": "O 1.88, O 2.02, O 2.14, O 2.18, Zr 2.43, Zr 2.58", "next_site_eV": 0.19, "neighbours_there_Å": "O 1.85, O 1.98, O 2.04, Zr 2.58", "guest_moves_Å": 1.8, "film's_largest_move_Å": 0.6}, {"top_eV": 1.18, "top_is": "a site with next to no barrier beside it", "neighbours_at_the_top_Å": "O 1.87, O 1.87, O 2.29, O 2.29, Zr 2.30, Al 2.30, Zr 2.53", "next_site_eV": 1.18, "neighbours_there_Å": "O 1.87, O 1.87, O 2.29, O 2.29, Zr 2.30, Al 2.30, Zr 2.53", "guest_moves_Å": 2.3, "film's_largest_move_Å": 0.3, "lesser_sites_passed": 1}], "film's_bonds_changed_at_the_end": {"broken": {"Al–O": 1}, "made": {"Al–O": 1}}, "lasting_change_in_the_film_eV": -0.14}}, "cell 2": {"search": "191 pulls and 15 bands met 87 sites and 16 converged saddles, in 5,981 force calls, of which the last 4,387 gained little or nothing.", "barrier_eV": {"r²SCAN": 2.06, "r²SCAN+rVV10": 2.09, "PBEsol": 1.84, "HSE06": 1.97, "DD-PBE0": 1.98}, "r²SCAN": {"lowest_site": {"film's_bonds_changed": {"broken": {"Zr–O": 2}, "made": {"Al–O": 1, "Zr–O": 3}}, "neighbours_Å": "O 1.98, O 1.98, O 2.06, O 2.12, Zr 2.92", "guest's_Bader_charge_e": 0.78, "cell's_moment_μB": 2.0, "guest's_Hirshfeld_moment_μB": 0.95, "film's_strain_energy_eV": 2.1, "atoms_within_3.6_Å_of_the_guest_xyz": "O -1.46 -1.30 0.30; O 0.97 1.68 -0.38; O 0.20 0.02 -2.06; O -0.43 0.92 1.86; O 1.67 -1.98 0.78; Al 0.18 2.47 1.26; Zr -0.76 2.08 -1.69; O -2.43 1.01 -1.02; Al -2.85 -0.19 0.20; Zr 1.46 -2.17 -1.28; Al 1.85 0.81 -2.34; O 2.77 -0.62 -1.63; O -0.32 -2.38 -2.30; O -0.86 3.32 0.04; Zr -1.50 -0.10 3.13"}, "highest_top": {"distance_from_the_lowest_site_Å": 9.7, "film's_bonds_changed_since_then": {"broken": {"Al–O": 1}, "made": {"Al–O": 2}}, "neighbours_Å": "O 1.86, O 1.93, O 2.16, O 2.23, O 2.46, Al 2.47", "guest's_Bader_charge_e": 0.71, "cell's_moment_μB": 0.0, "guest's_Hirshfeld_moment_μB": 0.89, "film's_strain_energy_eV": 3.08, "atoms_within_3.6_Å_of_the_guest_xyz": "O -0.79 -0.05 -1.68; O 1.22 0.03 1.49; O 0.52 2.06 -0.38; O -1.53 -0.97 1.31; O 0.13 -2.43 -0.36; Al -1.52 -1.94 -0.14; Al 1.90 1.45 0.69; Zr 0.89 1.02 -2.26; Zr 0.12 -1.07 2.68; O 2.60 0.83 -0.97; Al -2.45 0.54 1.79; O -3.21 0.61 -0.08; O -1.12 0.59 3.14; O 1.96 -1.07 -2.70; O -2.74 -1.71 -1.39; Al -0.51 3.43 -0.95"}, "hops": [{"top_eV": 1.85, "neighbours_at_the_top_Å": "O 1.88, O 1.90, Al 2.43, O 2.44, O 2.47", "next_site_eV": 0.8, "neighbours_there_Å": "O 1.94, O 1.99, O 2.02, O 2.03", "guest_moves_Å": 6.2, "film's_largest_move_Å": 0.5, "lesser_sites_passed": 5}, {"top_eV": 1.94, "neighbours_at_the_top_Å": "O 1.77, O 1.85, O 2.47, O 2.48, Zr 3.13", "next_site_eV": 1.34, "neighbours_there_Å": "O 2.01, O 2.07, O 2.09, O 2.09, O 2.40", "guest_moves_Å": 4.3, "film's_largest_move_Å": 0.6, "lesser_sites_passed": 2}, {"top_eV": 2.06, "neighbours_at_the_top_Å": "O 1.86, O 1.93, O 2.16, O 2.23, O 2.46, Al 2.47", "next_site_eV": 0.03, "neighbours_there_Å": "O 1.98, O 1.98, O 2.06, O 2.10, Zr 2.86", "guest_moves_Å": 3.2, "film's_largest_move_Å": 1.2, "lesser_sites_passed": 2}], "film's_bonds_changed_at_the_end": {"made": {"Al–O": 1}}, "lasting_change_in_the_film_eV": -0.04}}}, "doubts": ["Some of these results are doubtful; see the notes after them."], "notes_on_the_results": {"doubts": ["At the lowest site in cell 2, in r²SCAN, r²SCAN+rVV10, PBEsol, HSE06 and DD-PBE0, an electron lies in the film, away from the guest.", "At the lowest site in cell 2, the state in HSE06 and DD-PBE0 has a moment of about 0 μB, but the structure was found with 2.", "At the highest top in cell 2, in r²SCAN, r²SCAN+rVV10, PBEsol, HSE06 and DD-PBE0, an electron lies in the film, away from the guest.", "At the highest top in cell 2, the state in r²SCAN, r²SCAN+rVV10, PBEsol, HSE06 and DD-PBE0 has a moment of about 0 μB, but the structure was found with 2."]}, "run_times": ["further relaxations at one charge, in r²SCAN at the searches' cutoff, in our DFT code, 2 runs (111 atoms): 76 to 181 s each on one H100.", "a stretch of the search for hops, in r²SCAN at the searches' cutoff, in our DFT code, 2 runs (111 atoms): 666 to 1,492 s each on one H100.", "bands that could complete a lower chain, in r²SCAN at the searches' cutoff, in our DFT code, 2 runs (111 atoms): 30 to 108 s each on one H100.", "single points in r²SCAN, with the search for lower states, in our DFT code, 7 runs (110 to 111 atoms): 58 to 778 s each on 8 vCPUs (AMD EPYC 9755).", "single points in r²SCAN, then r²SCAN+rVV10, then PBEsol, with the search for lower states, in our DFT code, 5 runs (111 atoms): 191 to 389 s each on 8 vCPUs (AMD EPYC 9755).", "single points in HSE06, then DD-PBE0, with the search for lower states, in our DFT code, 5 runs (111 atoms): 26 to 49 s each on one H100.", "relaxations of the film with the guest taken out, in r²SCAN at the searches' cutoff, in our DFT code, 2 runs (110 atoms): 181 to 233 s each on 4 vCPUs (AMD EPYC 9755)."]}